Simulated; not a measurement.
{"formula": "Ba3Zn4Ga4", "space_group": "Immm", "property": "orbital make-up of the electronic states", "method": {"name": "r²SCAN, with Löwdin's projections of the states", "program": "our DFT code", "known_error": "In our tests on 61 crystals, our DFT code and VASP agreed within 0.05 eV on a centre and 1 point on a share nine times in ten, but another choice of orbitals often changes a share by 10 to 60% of itself, and typically moves a centre by 0.1 eV, or by 0.3 for an early metal's d and 0.7 for a metal's p."}, "notes": ["Our DFT code projects the states on free atoms' orbitals, made orthogonal by Löwdin's method, and our own script averages over energy, so counts and shares are approximate.", "A shell's centre is the mean energy of the middle 80% of its filled states, over all its element's atoms, and its marks are the means around their 10% and 90% points. Its count includes its share of the bonds, so a formally empty shell has one too.", "In our tests against measurement (in arXiv:1505.05245 and arXiv:2007.11150), r²SCAN put the d states of Zn and Cd 1.6 to 3.2 eV too high.", "Energies are from the Fermi level, and states are counted down to −17 eV. A shell may have gaps between its marks, so its centre is a mean and needn't be a level. Weight in a distant band can pull a mark far out, and the centre too.", "Densities of states are of both spins, and are converged to about 5%, except beside narrow peaks and in dips. Those at the Fermi level are averaged over about 0.1 eV, so beside a steep edge they take in its tail.", "The rest of the states lies in shells that aren't named, such as most elements' outer s, or in no orbital, as between the atoms. Most metals' empty p shells aren't projected on, so their neighbours' counts and shares take in part of that weight.", "The empty d shell of Ba is projected on for the shares, and not for the counts.", "The d shell of Ba is wide enough to take in part of the neighbours' states, so its weight at the Fermi level can be too high.", "These states are calculated without spin–orbit coupling, which would split Ba 5p."], "structure": {"cell": {"a": 4.546, "b": 4.69, "c": 26.3}, "sites": [["Ba", "2a", 0, 0, 0], ["Ba", "4j", 0.5, 0, 0.1518], ["Zn", "4i", 0, 0, 0.25], ["Zn", "4j", 0.5, 0, 0.4008], ["Ga", "4i", 0, 0, 0.451], ["Ga", "4j", 0.5, 0, 0.3004]], "relaxed_in": "r²SCAN", "starting_structure": "a calculated one from the Alexandria database"}, "values": {"filled_shells": {"Ba 5p": {"electrons_per_atom": 6.0, "centre_eV": -13.52, "lower_mark_eV": -13.7, "upper_mark_eV": -13.0}, "Zn 3d": {"electrons_per_atom": 10.0, "centre_eV": -7.27, "lower_mark_eV": -7.5, "upper_mark_eV": -7.0}, "Ga 4s": {"electrons_per_atom": 1.6, "centre_eV": -5.92, "lower_mark_eV": -8.0, "upper_mark_eV": -2.3}, "Ga 4p": {"electrons_per_atom": 3.2, "centre_eV": -1.76, "lower_mark_eV": -6.1, "upper_mark_eV": -0.2}}, "states_at_the_fermi_level_per_eV_per_atom": 0.67, "mean_states_per_eV_per_atom_in_ranges_from_the_fermi_level": {"−1.5 to 0 eV": 0.59, "−0.3 to 0 eV": 0.77, "0 to 0.3 eV": 0.61, "0 to 1.5 eV": 0.43}, "shares_at_the_fermi_level_percent": {"Ga 4p": 52, "Ba 5d": 33, "Ga 4s": 2, "Zn 3d": 1, "the rest": 13}, "states_at_the_fermi_level_per_eV_per_atom_of_its_element": {"Ba 5d": 0.8, "Zn 3d": 0.014, "Ga 4s": 0.029, "Ga 4p": 0.95}}, "ground_state": {"method": "r²SCAN", "program": "our DFT code", "energy_above_hull_meV_per_atom": 62, "magnetic_order": "none"}, "notes_on_the_results": {"notes": ["Within 1.5 eV of the Fermi level the density of states, per eV and atom and averaged over about 0.1 eV, is highest (0.79) at −0.20 eV. It stays above half of that from −1.38 to +0.88 eV. Within 1.5 eV of the Fermi level it is lowest (0.23) at +1.40 eV."]}, "run_times": {"this_property": ["Our DFT code, r²SCAN single point with density of states, 2 runs (11 atoms, 8×8×8 k-mesh, 15×15×15 k-mesh for the density of states): 72 to 85 s each on 16 vCPUs (AMD EPYC).", "Of these, the runs added for the analysis of the shells (methods run: r²SCAN) used 19 vCPU-minutes.", "Of these, the runs added for the analysis of the Fermi level (methods run: r²SCAN) used 23 vCPU-minutes.", "A calculation may also rest on runs that weren't added for it."]}}